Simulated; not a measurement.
{"formula": "Na3CoO3", "space_group": "P-1", "property": "Bader charges", "method": {"name": "r²SCAN+U (U = 2.3 eV on Co), with Bader's analysis of the density", "program": "our DFT code", "known_error": "In our tests on over 100 crystals, our DFT code's and VASP's mean charges of an element differed by 0.01 e in the median, and by about 0.3 e at most, in perchlorates, where our DFT code's match a calculation with all the electrons."}, "notes": ["A Bader charge is not an oxidation state: in a salt it's usually smaller, and in an alloy it also counts how the atoms share the space.", "Our own script averages the atoms' charges, and gives any maximum of the density on a bond between two like atoms of a non-metal or metalloid to those atoms.", "The remaining notes are on the crystal's structure and ground state.", "In our tests on oxides, the gap in r²SCAN with a U missed measured ones by 0.5 eV on average, and was about as often too wide as too narrow.", "r²SCAN+U can choose the wrong magnetic order, or give one to a crystal that really has none."], "caution": "The crystal's structure or ground state is in some doubt; see the notes after the results.", "values": {"mean_charges_e": {"Na": 0.86, "Co": 1.48, "O": -1.35}, "mean_basin_volumes_Å3": {"Na": 8.9, "Co": 11.4, "O": 19.0}}, "structure": {"cell": {"a": 5.69, "b": 5.878, "c": 6.325, "alpha": 64.38, "beta": 89.37, "gamma": 85.55}, "sites": [["Na", "2i", 0.0632, 0.245, 0.2561], ["Na", "2i", 0.357, 0.7293, 0.0201], ["Na", "2i", 0.4385, 0.7315, 0.5549], ["Co", "2i", 0.1404, 0.3086, 0.6905], ["O", "2i", 0.1945, 0.5758, 0.374], ["O", "2i", 0.2421, 0.0292, 0.6554], ["O", "2i", 0.2534, 0.4069, 0.8999]], "relaxed_in": "r²SCAN+U (U = 2.3 eV on Co)", "starting_structure": "a measured one from the Crystallography Open Database"}, "ground_state": {"method": "r²SCAN+U", "program": "our DFT code", "energy_above_hull_meV_per_atom": 0, "magnetic_order": "antiferromagnetic"}, "notes_on_the_results": {"notes": ["The remaining notes are on the crystal's structure and ground state.", "Learned potentials relaxed some other structures of this formula and put them higher, and DFT didn't calculate them, so one may still be lower."]}, "run_times": {"this_property": ["Our DFT code, r²SCAN+U single point with Bader charges (28 atoms, 120 k-points, spin-polarised): 54 s on 16 vCPUs (AMD EPYC)."]}}